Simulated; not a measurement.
{"formula": "LiSr2ScB4O10", "space_group": "P2_1/c", "property": "refractive index and optical absorption", "method": {"name": "r²SCAN by independent particles, moved to HSE06's gap, without excitons, local fields, phonons or spin–orbit coupling", "program": "dft", "known_error": "In our tests on 54 crystals with direct gaps over 1.2 eV, it missed the refractive index measured below the gap by 3% on average, while Abbe numbers were about a quarter too high, and absorption near the edge was often only half the measured."}, "notes": ["The onsets share the error of HSE06's gap. In our tests on 19 crystals other than halides to which it gave over 6 eV, HSE06 missed the measured gap, mostly an edge of absorption, by 0.65 eV on average, and was usually too narrow.", "The remaining notes are on the crystal's structure and ground state.", "The gap in r²SCAN is typically 20 to 30% too narrow, by our tests."], "values": {"refractive_index_at_long_wavelengths": 1.69, "electronic_permittivity": 2.86, "refractive_index_at_589_nm": 1.71, "refractive_index_at_589_nm_by_polarisation": {"nearly perpendicular to the bc plane": 1.66, "along b": 1.73, "at 10° from c": 1.73}, "birefringence_at_long_wavelengths": 0.074, "birefringence_at_589_nm": 0.077, "abbe_number": 64, "onset_of_direct_absorption_at_1_per_μm_eV": 7.02, "onset_above_band_gap_eV": 0.26, "onset_of_direct_absorption_at_10_per_μm_eV": 7.28, "direct_absorption_at_589_nm_per_μm": 0, "efficiency_of_an_ideal_solar_cell_0.5_μm_thick_by_direct_absorption_percent": 0.0}, "structure": {"cell": {"a": 12.531, "b": 5.229, "c": 13.812, "beta": 117.76}, "sites": [["Li", "4e", 0.0219, 0.1014, 0.401], ["Sr", "4e", 0.1679, 0.6176, 0.3502], ["Sr", "4e", 0.4702, 0.5619, 0.6229], ["Sc", "4e", 0.2526, 0.0692, 0.618], ["B", "4e", 0.1048, 0.1396, 0.2069], ["B", "4e", 0.128, 0.5812, 0.5515], ["B", "4e", 0.3572, 0.5589, 0.7731], ["B", "4e", 0.3579, 0.1107, 0.45], ["O", "4e", 0.0747, 0.0936, 0.2867], ["O", "4e", 0.1023, 0.5743, 0.6409], ["O", "4e", 0.1219, 0.6842, 0.0059], ["O", "4e", 0.1354, 0.1259, 0.6846], ["O", "4e", 0.1597, 0.1295, 0.0132], ["O", "4e", 0.3444, 0.5725, 0.8684], ["O", "4e", 0.3608, 0.0037, 0.5413], ["O", "4e", 0.3595, 0.7135, 0.2264], ["O", "4e", 0.3699, 0.1381, 0.9369], ["O", "4e", 0.3736, 0.1634, 0.2309]], "relaxed_in": "r²SCAN", "starting_structure": "a measured one from the Crystallography Open Database"}, "ground_state": {"method": "r²SCAN", "program": "dft", "energy_above_hull_meV_per_atom": 0, "magnetic_order": "none"}, "notes_on_the_results": {"notes": ["Every transition is moved up by 1.37 eV, which makes the least direct gap 6.77 eV, as in HSE06. That is also its band gap, to within 0.02 eV.", "The transition across r²SCAN's least direct gap, at Γ, is weak: its Kane energy 2|p|²/m is 0.03 eV, as a mean over polarisations. Several states lie at each end, and the Kane energy is summed over those at one end. The first transition at that point whose mean Kane energy is 1 eV or more lies 0.70 eV higher.", "Some polarisation reaches 1 per μm at 6.95 eV, and at 7.08 eV all of them do, a spread of 0.13 eV. The first polarisation lies along b and the last at 49° from a, 90° apart. In between, the strongest absorption falls back to 1.3 per μm, at 7.01 eV.", "Up to 14 eV, the mean ε₂, smoothed by 0.1 eV, has peaks of 3.4 at 10.8 eV and 3.6 at 11.8 eV."]}, "run_times": {"this_property": ["HSE06 single point with band energies (72 atoms, 12 k-points, bands at 7 k-points): 1.7 min on 32 vCPUs (Intel Xeon).", "r²SCAN single point with independent-particle optics (72 atoms, 24 k-points, 12-point k-mesh for the optics, 457 bands, k·p interpolation between the k-points): 76 s on 16 vCPUs (AMD EPYC).", "r²SCAN single point with independent-particle optics (72 atoms, 24 k-points, 1 k-point for the optics, 182 empty bands): 55 s on 16 vCPUs (Intel Xeon).", "Together these used 89 vCPU-minutes."]}}